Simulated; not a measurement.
{"material": "amorphous Ti₀.₇Mg₀.₃O₁.₇ on 4H-SiC", "family": "amorphous insulators on GaN and silicon carbide", "design": {"channel": "4H-SiC", "host": "Ti", "guest": "Mg", "share": 0.3, "nitrogen": 0}, "what": "one cell of amorphous Ti₀.₇Mg₀.₃O₁.₇", "formula": "Mg12Ti28O68", "method": "Quenched from the melt with the learned potential PET-MAD, which also gave the vibrations, and relaxed with its cell in r²SCAN (our DFT code). The gap with vibrations is from one snapshot, so its difference from the gap at rest is noisy. A gap is at Γ. It passes over one filled level for every 20 anions, and up to as many empty ones that are spread over fewer than ten atoms. The number of empty levels that are passed over is 1 in r²SCAN, 0 in HSE06, and in dielectric-dependent PBE0 0 at rest and 3 in the snapshot. So those four gaps may not all end on the same level. With no empty level passed over in each, and the same filled ones, the gaps would be 3.28, 4.50, 5.21 and 4.63 eV. Our DFT code is version 0.2.0, and VASP is version 6.6.1, in our patched build r10. PET-MAD gives forces in two ways, as the gradient of its energy and by a quicker direct prediction, which needn't agree with it. This cell was quenched with the gradient, and the glasses in the method's own check against measurements with the direct forces. The optical permittivity is from r²SCAN in VASP.", "check_against_measurements": {"summary": "Barriers for holes were compared with 18 photoemission values from three groups, mostly of simple oxides on GaN. A change of insulator within one group's values was 0.63 eV off, against 1.03 eV for predicting no change, but among the metal oxides alone it was hardly better than predicting no change. Barriers for electrons failed the same check (1.6 eV off, no better than no change), and oxynitrides, the interface's own dipole and the other properties are unchecked.", "properties": {"barrier for holes": {"bar": "missed, with an error in a change of 0.63 eV, where 0.5 was allowed and predicting no change gives 1.03", "least_change_taken_as_resolved": "0.65 eV"}}, "failed": {"barrier for electrons": "an error in a change of 1.63 eV, against a bar of 0.50 and 1.60 for predicting no change"}}, "known_limit": "Against 12 measured cases on GaN and SiC, ten of this method's conduction edges were within about 0.8 eV, as often high as low. MgO's was about 3 eV too low, and that of an oxide of Al and Ti 1.5 eV too high. So a change in the barrier for electrons between insulators was no better than predicting none.", "caveats": ["By our own rule, a cell is partly crystallised if its cations' strongest Bragg peak is over half a perfect crystal's. Glassy ones have 0.15 to 0.4 of it, and some lie between.", "The hybrid's gaps of these glasses can miss those of real films by about 2 eV either way. Silica's is 9.9 eV against a measured 8.9 (Afanas'ev and Stesmans, 2000), and MgO's barriers on GaN are 2.3 eV for holes and 0.1 for electrons, against a measured 1.2 and 2.8 (Supardan and colleagues, 2019)."], "quench_ps": 13.8, "partly_crystallised": false, "density_g_cm3": 3.255, "optical_permittivity_zz": 4.096, "gap_ev": {"r2scan": 3.327, "hse06": 4.501, "dielectric_dependent_pbe0": 5.215, "dielectric_dependent_pbe0_with_vibrations": 4.807}, "cations": {"Mg": {"anions_around": 5.0, "median_bond_angstrom": 2.044}, "Ti": {"anions_around": 5.25, "median_bond_angstrom": 1.923}}, "largest_force_left_ev_angstrom": 0.052, "structure_from_learned_potential": {"lattice_angstrom": [[11.187, 0.0, 0.0], [0.0, 11.187, 0.0], [0.0, 0.0, 11.187]], "sites_fractional": [["Mg", 0.7174, 0.3322, 0.1368], ["O", 0.956, 0.1726, 0.7434], ["O", 0.426, 0.4788, 0.3864], ["Mg", 0.9613, 0.8941, 0.6871], ["Ti", 0.4745, 0.8156, 0.3656], ["O", 0.7214, 0.7222, 0.2056], ["O", 0.9866, 0.7704, 0.3726], ["Ti", 0.2458, 0.0528, 0.3727], ["O", 0.4044, 0.5463, 0.1291], ["O", 0.8439, 0.9182, 0.8253], ["O", 0.5959, 0.5493, 0.5748], ["O", 0.9511, 0.6109, 0.1937], ["O", 0.4868, 0.7783, 0.0279], ["O", 0.8976, 0.3042, 0.1693], ["Ti", 0.0493, 0.3174, 0.7557], ["Mg", 0.5573, 0.6389, 0.1192], ["Ti", 0.9621, 0.6036, 0.3655], ["O", 0.6033, 0.7297, 0.7951], ["Mg", 0.8114, 0.4489, 0.8404], ["Ti", 0.4385, 0.4824, 0.5499], ["O", 0.6988, 0.9633, 0.0637], ["Mg", 0.8507, 0.4133, 0.5357], ["Ti", 0.2897, 0.4748, 0.7669], ["Ti", 0.6049, 0.2938, 0.9128], ["O", 0.9002, 0.5602, 0.9607], ["O", 0.2323, 0.323, 0.4588], ["O", 0.3385, 0.4358, 0.9135], ["Ti", 0.958, 0.946, 0.3798], ["O", 0.1118, 0.9758, 0.7561], ["O", 0.4569, 0.2116, 0.8738], ["O", 0.181, 0.8283, 0.5557], ["O", 0.2193, 0.0649, 0.9638], ["Ti", 0.1666, 0.7768, 0.4004], ["Ti", 0.5287, 0.9319, 0.0645], ["O", 0.9163, 0.1063, 0.3263], ["Ti", 0.7399, 0.8775, 0.2217], ["O", 0.5693, 0.9745, 0.6662], ["O", 0.0618, 0.7407, 0.9901], ["O", 0.2956, 0.2916, 0.1178], ["Ti", 0.5968, 0.571, 0.7422], ["Mg", 0.7122, 0.6804, 0.528], ["O", 0.9724, 0.9625, 0.5279], ["Mg", 0.3563, 0.1636, 0.014], ["Ti", 0.098, 0.6558, 0.1191], ["Ti", 0.7526, 0.1359, 0.3855], ["Ti", 0.665, 0.9532, 0.5474], ["O", 0.2113, 0.3277, 0.7224], ["Ti", 0.0873, 0.0833, 0.8924], ["O", 0.5898, 0.8048, 0.4769], ["O", 0.7772, 0.3047, 0.95], ["Ti", 0.246, 0.9553, 0.6661], ["Ti", 0.7738, 0.7589, 0.7866], ["Mg", 0.3044, 0.2252, 0.6005], ["O", 0.7812, 0.935, 0.3734], ["Ti", 0.9615, 0.2722, 0.309], ["O", 0.3607, 0.1757, 0.3269], ["O", 0.6998, 0.5206, 0.1], ["O", 0.4401, 0.0524, 0.1181], ["O", 0.773, 0.8213, 0.6268], ["O", 0.3534, 0.0809, 0.7027], ["O", 0.8359, 0.5761, 0.4587], ["O", 0.4899, 0.6854, 0.2729], ["O", 0.8909, 0.8844, 0.1521], ["O", 0.7714, 0.0946, 0.5731], ["O", 0.6006, 0.0609, 0.4357], ["O", 0.5658, 0.9062, 0.2415], ["O", 0.0757, 0.2515, 0.9132], ["O", 0.1869, 0.6002, 0.7882], ["O", 0.1084, 0.6122, 0.4497], ["O", 0.3315, 0.8329, 0.7309], ["Ti", 0.1352, 0.4441, 0.4962], ["O", 0.6754, 0.1826, 0.255], ["O", 0.2676, 0.5201, 0.5816], ["Ti", 0.5019, 0.0794, 0.784], ["Ti", 0.35, 0.5887, 0.2932], ["O", 0.7847, 0.7565, 0.9671], ["O", 0.2223, 0.0753, 0.5262], ["O", 0.961, 0.7236, 0.7658], ["O", 0.0138, 0.429, 0.3639], ["O", 0.1284, 0.9363, 0.3334], ["O", 0.6596, 0.1552, 0.8018], ["O", 0.9926, 0.456, 0.8037], ["O", 0.8246, 0.2883, 0.414], ["O", 0.4379, 0.3425, 0.6135], ["O", 0.3641, 0.9427, 0.369], ["O", 0.2357, 0.4633, 0.2528], ["Mg", 0.9264, 0.2378, 0.0101], ["Ti", 0.0321, 0.6229, 0.8647], ["O", 0.1478, 0.5295, 0.0341], ["O", 0.9518, 0.0582, 0.9897], ["O", 0.6123, 0.4497, 0.8467], ["O", 0.0211, 0.3808, 0.5886], ["Ti", 0.7945, 0.1845, 0.7068], ["O", 0.1268, 0.2007, 0.2899], ["Ti", 0.8453, 0.9243, 0.9947], ["Mg", 0.4542, 0.8021, 0.8516], ["Ti", 0.2911, 0.4486, 0.0699], ["Mg", 0.2702, 0.6927, 0.6398], ["O", 0.2049, 0.7045, 0.2357], ["O", 0.3333, 0.7111, 0.4249], ["O", 0.7867, 0.3406, 0.6817], ["O", 0.4224, 0.5754, 0.7196], ["Mg", 0.5133, 0.0912, 0.2793], ["O", 0.767, 0.5956, 0.7346], ["O", 0.4956, 0.9681, 0.8982], ["Ti", 0.2571, 0.2967, 0.2862], ["Ti", 0.8146, 0.6281, 0.0819], ["O", 0.5641, 0.2988, 0.0604]]}, "structure_after_r2scan": {"lattice_angstrom": [[11.113, -0.018, -0.269], [-0.018, 10.928, 0.206], [-0.269, 0.206, 11.435]], "sites_fractional": [["Mg", 0.7242, 0.3237, 0.129], ["O", 0.952, 0.1729, 0.7493], ["O", 0.4012, 0.4545, 0.3612], ["Mg", 0.9438, 0.91, 0.6909], ["Ti", 0.481, 0.8144, 0.3581], ["O", 0.726, 0.7196, 0.1957], ["O", 0.9937, 0.7653, 0.3681], ["Ti", 0.2526, 0.0617, 0.3704], ["O", 0.3958, 0.5528, 0.1175], ["O", 0.8341, 0.9296, 0.8274], ["O", 0.5579, 0.5644, 0.5781], ["O", 0.95, 0.5954, 0.1988], ["O", 0.4862, 0.7759, 0.0354], ["O", 0.91, 0.3046, 0.1666], ["Ti", 0.0435, 0.3207, 0.7542], ["Mg", 0.561, 0.6348, 0.1262], ["Ti", 0.9612, 0.5975, 0.3714], ["O", 0.6057, 0.7377, 0.8035], ["Mg", 0.8015, 0.4491, 0.8267], ["Ti", 0.4285, 0.4658, 0.5247], ["O", 0.6989, 0.9695, 0.0624], ["Mg", 0.8421, 0.402, 0.5283], ["Ti", 0.2899, 0.4827, 0.7767], ["Ti", 0.6084, 0.2885, 0.9079], ["O", 0.8856, 0.5537, 0.9561], ["O", 0.2366, 0.3368, 0.4666], ["O", 0.3271, 0.4088, 0.9153], ["Ti", 0.9665, 0.9416, 0.3856], ["O", 0.105, 0.979, 0.7568], ["O", 0.4578, 0.2116, 0.8641], ["O", 0.2027, 0.8247, 0.5513], ["O", 0.2286, 0.0677, 0.9639], ["Ti", 0.1762, 0.773, 0.403], ["Ti", 0.5278, 0.934, 0.0625], ["O", 0.9314, 0.1079, 0.3349], ["Ti", 0.7455, 0.8784, 0.2174], ["O", 0.5538, 0.9846, 0.6546], ["O", 0.0524, 0.727, 0.0066], ["O", 0.3033, 0.2928, 0.1301], ["Ti", 0.5814, 0.5809, 0.7425], ["Mg", 0.7171, 0.6776, 0.5466], ["O", 0.9863, 0.9492, 0.5317], ["Mg", 0.3647, 0.1813, 0.0097], ["Ti", 0.0983, 0.629, 0.1277], ["Ti", 0.7586, 0.1301, 0.3768], ["Ti", 0.6594, 0.9552, 0.5531], ["O", 0.2043, 0.3442, 0.703], ["Ti", 0.0928, 0.0822, 0.8927], ["O", 0.5937, 0.8061, 0.4758], ["O", 0.7809, 0.3017, 0.9466], ["Ti", 0.2371, 0.9584, 0.6687], ["Ti", 0.7741, 0.7651, 0.7967], ["Mg", 0.3031, 0.2263, 0.6027], ["O", 0.7905, 0.9333, 0.3671], ["Ti", 0.9701, 0.2749, 0.3106], ["O", 0.3735, 0.1873, 0.3331], ["O", 0.6995, 0.5141, 0.102], ["O", 0.442, 0.0562, 0.1132], ["O", 0.7711, 0.8326, 0.6328], ["O", 0.339, 0.0858, 0.7125], ["O", 0.8329, 0.5751, 0.4602], ["O", 0.4955, 0.6745, 0.2743], ["O", 0.8943, 0.889, 0.1511], ["O", 0.7782, 0.0878, 0.5785], ["O", 0.61, 0.0648, 0.4285], ["O", 0.5717, 0.9031, 0.2382], ["O", 0.0857, 0.256, 0.9084], ["O", 0.1761, 0.5978, 0.7866], ["O", 0.1125, 0.6078, 0.4637], ["O", 0.3225, 0.8413, 0.7479], ["Ti", 0.1375, 0.4431, 0.5241], ["O", 0.6852, 0.1711, 0.242], ["O", 0.292, 0.5294, 0.5951], ["Ti", 0.4979, 0.0757, 0.7826], ["Ti", 0.3434, 0.5959, 0.2738], ["O", 0.7885, 0.762, 0.9698], ["O", 0.2328, 0.076, 0.5203], ["O", 0.9529, 0.7282, 0.7803], ["O", 0.0215, 0.429, 0.3757], ["O", 0.1367, 0.9367, 0.3394], ["O", 0.6586, 0.1491, 0.8039], ["O", 0.9794, 0.4569, 0.8004], ["O", 0.8252, 0.2892, 0.4004], ["O", 0.45, 0.3291, 0.6007], ["O", 0.377, 0.9493, 0.3574], ["O", 0.2143, 0.4772, 0.2246], ["Mg", 0.9396, 0.2452, 0.0086], ["Ti", 0.026, 0.6159, 0.8765], ["O", 0.1337, 0.5166, 0.0145], ["O", 0.9597, 0.0612, 0.9895], ["O", 0.6106, 0.4485, 0.8376], ["O", 0.0072, 0.3723, 0.5899], ["Ti", 0.7883, 0.1784, 0.7086], ["O", 0.1422, 0.2107, 0.3015], ["Ti", 0.8443, 0.9317, 0.9972], ["Mg", 0.4492, 0.7856, 0.8629], ["Ti", 0.2831, 0.4454, 0.0631], ["Mg", 0.2769, 0.6982, 0.6596], ["O", 0.202, 0.7068, 0.2327], ["O", 0.339, 0.7057, 0.4082], ["O", 0.7752, 0.3373, 0.6738], ["O", 0.4133, 0.6054, 0.7735], ["Mg", 0.5122, 0.087, 0.2753], ["O", 0.7518, 0.6032, 0.7196], ["O", 0.4987, 0.9613, 0.8964], ["Ti", 0.2733, 0.316, 0.2941], ["Ti", 0.8162, 0.6224, 0.082], ["O", 0.566, 0.2912, 0.0506]]}, "run_times": ["r²SCAN and HSE06 on the channel's crystal in our DFT code (8 atoms): 8 s on 16 vCPUs (Intel Xeon).", "melt and quench of the insulator on the channel with PET-MAD, 10 runs (280 atoms): 852 to 2,344 s each on 16 vCPUs (AMD EPYC, Intel Xeon).", "r²SCAN relaxation of the stack in our DFT code, 10 runs (376 atoms): 196 to 450 s each on 16 vCPUs (AMD EPYC, Intel Xeon).", "melt, quench and vibrations of the glass with PET-MAD, on its energy's gradient, 6 runs (108 atoms): 3,245 to 3,509 s each on 4 vCPUs (AMD EPYC).", "r²SCAN relaxation of the glass in our DFT code, 6 runs (108 atoms): 197 to 455 s each on 16 vCPUs (AMD EPYC).", "levels of the glass in our DFT code, once with HSE06 and twice with dielectric-dependent PBE0, 6 runs (108 atoms): 265 to 633 s each on 16 vCPUs (AMD EPYC, Intel Xeon)."]}